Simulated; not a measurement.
{"formula": "Y6CuAu5", "space_group": "Cmmm", "property": "electric field gradients and quadrupole couplings", "method": {"name": "r²SCAN", "program": "dft", "known_error": "In our tests on 74 crystals, 83 quadrupole couplings of various elements lay typically 10% from the measured ones, and within 25% four times in five, though small ones can be far off."}, "notes": ["Spin–orbit coupling is left out, which can move the gradients at and beside Au. In our tests it moved some heavy elements' by next to nothing, and Bi's in Bi₂Se₃ by over half."], "caution": "Some of these results are doubtful; see the notes after them.", "structure": {"cell": {"a": 5.038, "b": 15.15, "c": 7.143}, "sites": [["Y", "4k", 0, 0, 0.249], ["Y", "8n", 0, 0.3345, 0.2478], ["Cu", "2b", 0.5, 0, 0], ["Au", "2c", 0.5, 0, 0.5], ["Au", "4i", 0, 0.1605, 0], ["Au", "4j", 0, 0.1698, 0.5]], "relaxed_in": "r²SCAN", "starting_structure": "a calculated one from the Alexandria database"}, "values": {"sites": null}, "ground_state": {"method": "r²SCAN", "program": "dft", "energy_above_hull_meV_per_atom": 37, "magnetic_order": "none"}, "notes_on_the_results": {"notes": ["The gradients are for atoms at rest. Vzz is the tensor's principal value of largest size, in 10²¹ V/m², and η its asymmetry. C_Q is the size of eQVzz/h, for ¹⁹⁷Au, which has spin 3/2 and Q = +547 mb (Stone, IAEA, INDC(NDS)-0833, 2021). A site's number counts its element's sites in the structure's order. None is given as a value, since a gradient at Au didn't settle.", "At Au1, Vzz = −9.01 along c and η = 0.08, so ¹⁹⁷Au has C_Q = 119 MHz and its NQR line at 59.6 MHz. A coarser mesh of k-points changes it by 8%.", "At Au2, Vzz = +3.41 along c and η = 0.69, so ¹⁹⁷Au has C_Q = 45.1 MHz and its NQR line at 24.3 MHz. A coarser mesh of k-points changes it by 7%.", "The gradient at Au3 didn't settle, since its Vzz of about −0.54 changes by 0.42 on a coarser mesh of k-points.", "By Löwdin's projections, Au1's d orbitals hold 9.59 electrons, and dxy + dx²−y² − (dxz + dyz)/2 − dz² is +0.01, with z along the axis of Vzz; Au2's d orbitals hold 9.58 electrons, and dxy + dx²−y² − (dxz + dyz)/2 − dz² is 0.00, with z along the axis of Vzz. These counts move charge from anions to cations, so they compare only between sites with like neighbours, and to about 0.03 electron. A positive imbalance makes Vzz more positive, but uneven p orbitals, which aren't counted, often outweigh it.", "Vzz at other sites: Y1 +0.99 (with η = 0.92, so of unsure sign), Y2 +0.83, Cu +0.17. Vzz at Cu is unsure, since it changes much with the k-points.", "At another element's site that isn't called unsure, a coarser mesh of k-points may change the gradient by up to a quarter, or by 0.04 × 10²¹ V/m² where it is small."]}, "run_times": {"this_property": ["r²SCAN single point with electric field gradients, 2 runs (12 atoms, 800 eV cutoff): 32 s (320 k-points) and 45 s (648 k-points) on 16 vCPUs (AMD EPYC).", "r²SCAN single point (12 atoms, 320 k-points): 16 s on 16 vCPUs (AMD EPYC).", "Together these used 25 vCPU-minutes."]}}